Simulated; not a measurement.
{"formula": "CaNi2Al", "space_group": "P6_3/mmc", "property": "electric field gradients and quadrupole couplings", "method": {"name": "r²SCAN", "program": "our DFT code", "known_error": "In our tests on 74 crystals, 83 quadrupole couplings of various elements lay typically 10% from the measured ones, and within 25% four times in five, though small ones can be far off."}, "notes": ["The gradients are for atoms at rest. Vzz is the tensor's principal value of largest size. A coupling is the size of eQVzz/h, for the isotope's tabulated quadrupole moment Q (Stone, IAEA, INDC(NDS)-0833, 2021).", "The gradient at Ni is less sure than the known error says. In our repeats of gradients over 0.3 × 10²¹ V/m² that passed our other checks, our DFT code's and VASP's sizes differed by over a quarter at 17 of 48 sites of Ni and 12 of 44 of Ir, against 4% of all others."], "caution": "Some of these results are doubtful; see the notes after them.", "structure": {"cell": {"a": 4.109, "c": 9.847}, "sites": [["Ca", "2c", "1/3", "2/3", 0.25], ["Ni", "4f", "1/3", "2/3", 0.5345], ["Al", "2a", 0, 0, 0]], "relaxed_in": "r²SCAN", "starting_structure": "a calculated one from the Alexandria database"}, "values": {"sites": {"Ca": {"Vzz_1e21_V_per_m2": -4.42, "asymmetry": 0.0, "isotope": "43Ca", "quadrupole_coupling_size_MHz": 4.36, "highest_NQR_line_MHz": 0.934}, "Ni": {"Vzz_1e21_V_per_m2": 3.45, "asymmetry": 0.0, "isotope": "61Ni", "quadrupole_coupling_size_MHz": 13.5, "highest_NQR_line_MHz": 6.75}, "Al": {"Vzz_1e21_V_per_m2": 4.43, "asymmetry": 0.0, "Vzz_axis": "along c", "isotope": "27Al", "quadrupole_coupling_size_MHz": 15.7, "highest_NQR_line_MHz": 4.72}}}, "ground_state": {"method": "r²SCAN", "program": "our DFT code", "energy_above_hull_meV_per_atom": 41, "magnetic_order": "none"}, "notes_on_the_results": {"notes": ["By Löwdin's projections, Al's p orbital along the axis of Vzz holds 0.86 electrons, and the two across it 0.91 each on average. These counts move charge from anions to cations, so they compare only between sites with like neighbours, and to about 0.03 electron. In our tests an imbalance of under 0.2 electron followed the gradient poorly.", "At Ca and Ni, a coarser mesh of k-points may change the gradient by up to a quarter, or by 0.04 × 10²¹ V/m² where it is small."]}, "run_times": {"this_property": ["Our DFT code, r²SCAN single point with electric field gradients (8 atoms, 3,600 k-points): 12 s on 16 vCPUs (AMD EPYC).", "Our DFT code, r²SCAN single point with electric field gradients (8 atoms, 1,792 k-points): 22 s on 4 vCPUs (AMD EPYC).", "Our DFT code, r²SCAN single point (8 atoms, 720 k-points): 14 s on 4 vCPUs (AMD EPYC).", "Together these used 5.6 vCPU-minutes."]}}